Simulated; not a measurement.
{"formula": "MoSeS", "space_group": "P-3m1", "property": "point defect", "of": {"defect": "N on Se's site"}, "method": {"name": "HSE06 supercell at one k-point, with the atoms held where r²SCAN+rVV10 left them after a search in PBEsol, and corrected for its size", "program": "VASP 6.6.1, with our DFT code for the band gap and the permittivities, and pydefect 0.10.1 for the correction", "known_error": "Only two deep acceptors' levels were checked, which were 0.06 and 0.13 eV deeper than measured."}, "notes": ["Charges from +1 to −1 were calculated, in a supercell of 54 atoms whose images lie 9.7 Å apart. There, at one mean-value k-point, away from Γ, VASP relaxed eight defect structures with PBEsol, and then, with r²SCAN+rVV10, the best at each charge that the defect held. A relaxation stops, often at its first step in the second functional, once it is predicted to gain under 4 meV more in the first or 8 meV in the second, and that gain is counted. One that runs out of steps may have up to 50 meV left. The size correction (after Kumagai and Oba) uses a static permittivity of 6.1 to 15.8 by axis.", "Only the nearest neighbours are listed, so longer bonds may be left out."], "caution": "Some of these results are doubtful; see the notes after them.", "structure": {"cell": {"a": 3.241, "c": 12.871}, "sites": [["Mo", "2c", 0, 0, 0.2375], ["Se", "2d", "1/3", "2/3", 0.3688], ["S", "2d", "1/3", "2/3", 0.1193]], "relaxed_in": "r²SCAN+rVV10", "starting_structure": "a calculated one from the Materials Project"}, "values": {"host_band_gap_eV": 1.29, "stable_charges": [0, -1], "transition_levels": [{"charges": "0/-1", "above_valence_band_eV": null, "below_conduction_band_eV": null}]}, "ground_state": {"method": "r²SCAN+rVV10", "program": "our DFT code", "energy_above_hull_meV_per_atom": 16, "magnetic_order": "none"}, "notes_on_the_results": {"notes": ["VASP then ran HSE06 on two of the defect's structures and on the perfect cell, with the atoms held. Those are the states that were stable in r²SCAN or might become so, and the hybrid hasn't tested any other charge. The valence-band top is the perfect cell's highest level, moved by r²SCAN's step from its k-point to the true top, and the gap of 1.3 eV is HSE06's by our DFT code.", "A carrier is widely spread in the hybrid. In so small a cell its exchange with itself and the size correction then make its level too deep, so that isn't settled. In our tests such acceptors came out 0.15 to 0.35 eV deeper than measured.", "As the Fermi level rises through the gap, the defect's charge goes from 0 to −1. (0/−1) isn't settled, and came out 0.44 eV above the valence-band top and 0.86 eV below the conduction-band bottom. No positive state was found to be stable in the gap.", "Counting from the valence-band top, the study from r²SCAN+rVV10's energies, in the same gap, has (0/−1) at 0.17 eV.", "At a charge of −1, it has 3 Mo at 2.01 Å, where Se had 3 Mo at 2.52 Å, and lies 0.7 Å off the site. At a charge of 0, with one unpaired electron and 66% of the atoms' spin on three Mo and one N, it has 3 Mo at 2.00 Å, where Se had 3 Mo at 2.52 Å, and lies 0.7 Å off the site.", "At a charge of 0 a carrier has a wide orbital, which in so small a cell gains up to 0.12 eV too much by exchange with itself, so it may be bound that much less.", "The remaining notes are on the crystal's structure and ground state.", "At its size, the gap in r²SCAN+rVV10 is typically 20 to 40% too narrow, by our tests, and can be under half the real one."]}, "run_times": {"this_property": ["Our DFT code, r²SCAN single point, 2 runs (6 atoms): 4 s (98 k-points) and 16 s (432 k-points) on 4 vCPUs.", "Our DFT code, r²SCAN single point with band energies, 4 runs (6 atoms, 225 k-points): from 3 s (bands at 21 k-points) to 8 s (bands at 31 k-points) on 4 vCPUs, summing to 25 s.", "Our DFT code, HSE06 single point with band energies (6 atoms, 225 k-points, bands at 3 k-points): 1.7 min on 16 vCPUs (Intel Xeon).", "Our DFT code, HSE06 single point (6 atoms, 225 k-points): 18 s on 16 vCPUs (AMD EPYC).", "Our DFT code, r²SCAN DFPT Γ-point phonons, permittivity and Born charges with their ground state (6 atoms, 225 k-points, further k-points of its own for the field's response): 49 s on 4 vCPUs (Intel Xeon 6975P-C).", "pydefect, finite-size charge corrections, 12 runs: 2 to 5 s each on 4 vCPUs, summing to 40 s.", "Its runs, timed or not, include those on the perfect crystal, and the semilocal search for the defect's structures."]}}